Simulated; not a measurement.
{"material": "PdSi on diamond(111)", "family": "contacts to diamond", "design": {"semiconductor": "diamond", "face": "(111)", "contact": "PdSi", "termination": null}, "name": "PdSi on diamond(111)", "semiconductor": "diamond", "semiconductor_face": "(111)", "contact": "PdSi", "contact_structure": "MnP type", "contact_space_group": "Pnma", "spin": "none, so any magnetic order is left out", "terminating_element": null, "segregated_element": null, "method": "Periodic cells of alternating semiconductor and contact, each with two interfaces and its own orientation of the contact, which takes the strain. The learned potential PET-MAD chose each cell's endings and arrangement. Our DFT code then relaxed all but the semiconductor's middle in r²SCAN (PAW, 480 eV). A barrier joins r²SCAN's Fermi level to the bulk's HSE06 band edges through the electrostatic potential in that middle, with spin–orbit coupling in the valence edge. It and the interface energy are means of the cell's two interfaces. The interface energy is against the bulk semiconductor and the strained contact, whose strain energy is the learned potential's, at the chemical potentials given, which are in the middle of any range that is left free, and against the pure element for any added atoms. That with no reservoir has each cell at the potentials that favour it least, of those that the two crystals allow. A relaxation has settled once its forces are under 0.12 eV/Å and the next step promises under 0.03 eV, or once they are under 0.35 eV/Å and two steps have gained under 0.03 eV.", "check_against_measurements": {"summary": "This method failed its comparison with measurements on such contacts. Against published hole barriers of 38 contacts on bare or terminated diamond, it was 0.62 eV off (root mean square), and 0.31 eV too high on average. The difference between two contacts or terminations was 0.66 eV off, which ties with the 0.67 eV of predicting none. Compounds and interface energies are unchecked. That comparison came before terminated faces were made to keep their order, and a rerun of most of those cases was no better. The calculated gap is 5.30 eV, against a measured 5.47 (as quoted by Baumann and Nemanich, Journal of Applied Physics 83, 2072, 1998). So these values are this method's, and aren't known to be a real contact's.", "properties": {}}, "notes": ["every interface is clean and at 0 K; the search lets the outer 3 to 4 Å of each crystal mix, which for a reactive metal can take up most or all of the contact, as that may be only 11 Å thick", "the search is short and can miss the lowest arrangement, and the barriers have no image lowering or band bending", "the k-mesh is shifted to leave out the zone's centre, so states at a band's very edge aren't sampled; a negative barrier means that the Fermi level lies in the band, and its size is rough", "VASP supplied the band edges' small steps from the k-mesh to the true extrema, and the spin–orbit shift"], "electron_barrier_eV": 4.5, "hole_barrier_eV": 0.79, "hse06_band_gap_eV": 5.3, "interface_energy_J_per_m2": 3.28, "interface_energy_with_no_reservoir_J_per_m2": 3.54, "values_are": "means over the cells", "cells_without_a_result": 0, "barrier_standard_error_eV": 0.1, "barrier_standard_error_is": "from the 0.14 eV by which such a contact's cells usually scatter", "chemical_potentials_against_the_elements_eV": {"C": 0.0, "Pd": -0.51, "Si": -0.51}, "cells": [{"contact_face": "(001)", "contact_strains_percent": [3.4, -3.5], "area_angstrom2": 38.4, "formula": "C126Pd17Si20", "electron_barrier_eV": 4.47, "hole_barrier_eV": 0.83, "interface_energy_J_per_m2": 3.54, "rough_electron_barriers_at_the_semiconductors_upper_and_lower_faces_from_the_field_in_its_middle_eV": [4.56, 4.39], "k_mesh": [6, 6, 1], "largest_force_eV_per_angstrom": 0.321, "relaxation_settled": true, "thickest_mixed_layer_angstrom": 0.0, "contact_atoms": 37, "contact_atoms_over_3.6_angstrom_from_the_semiconductors": 22, "structure_from_the_learned_potential": {"lattice_angstrom": [[-1.259, 6.541, 0.0], [-5.035, -4.361, 0.0], [-1.416, 2.386, 33.154]], "species": ["Si", "Si", "Pd", "Pd", "Pd", "Pd", "Pd", "Si", "Si", "Si", "Si", "C", "C", "C", "C", "C", "C", "C", "C", "C", "C", "C", "C", "C", "C", "C", "C", "C", "C", "C", "C", "C", "C", "C", "C", "C", "C", "C", "C", "C", "C", "C", "C", "C", "C", "C", "C", "C", "C", "C", "C", "C", "C", "C", "C", "C", "C", "C", "C", "C", "C", "C", "C", "C", "C", "C", "C", "C", "C", "C", "C", "C", "C", "C", "C", "C", "C", "C", "C", "C", "C", "C", "C", "C", "C", "C", "C", "C", "C", "C", "C", "C", "C", "C", "C", "C", "C", "C", "C", "C", "C", "C", "C", "C", "C", "C", "C", "C", "C", "C", "C", "C", "C", "C", "C", "C", "C", "C", "C", "C", "C", "C", "C", "C", "C", "C", "C", "C", "C", "C", "C", "C", "C", "C", "C", "C", "C", "Si", "Si", "Si", "Si", "Pd", "Pd", "Pd", "Pd", "Si", "Si", "Si", "Si", "Pd", "Pd", "Pd", "Pd", "Si", "Si", "Si", "Si", "Pd", "Pd", "Pd", "Pd", "Si", "Si"], "cartesian_positions_angstrom": [[-3.744, -3.225, -13.167], [-1.098, -0.751, -13.156], [-5.016, 0.907, -12.624], [-1.974, 3.327, -12.031], [-3.101, -1.235, -11.854], [-1.408, 0.747, -10.768], [-5.022, 2.854, -10.715], [-5.129, -1.573, -10.488], [-3.738, 0.737, -10.45], [-1.291, 5.225, -10.439], [-3.207, 3.922, -9.954], [-5.058, -1.462, -8.516], [-3.778, 0.726, -8.505], [-1.275, 0.728, -8.51], [-1.249, 5.103, -8.466], [-5.032, 2.907, -8.455], [-2.497, -1.494, -8.439], [-2.54, 2.945, -8.43], [-3.778, -0.743, -8.027], [-2.521, 1.465, -8.025], [-5.048, -2.918, -8.023], [-1.262, -0.72, -7.986], [-5.028, 1.456, -7.984], [-1.263, 3.647, -7.974], [-3.791, 3.626, -7.867], [-3.776, -0.731, -6.433], [-2.526, 1.456, -6.435], [-5.032, 1.455, -6.418], [-1.259, -0.718, -6.42], [-1.255, 3.637, -6.419], [-5.043, -2.91, -6.43], [-3.786, 3.627, -6.363], [-2.518, 0.005, -5.922], [-1.266, 2.178, -5.922], [-5.033, 0.001, -5.914], [-6.297, 2.181, -5.914], [-3.787, -2.181, -5.898], [-3.778, 2.173, -5.891], [-2.517, 4.365, -5.896], [-1.26, 2.18, -4.372], [-5.033, -0.002, -4.366], [-3.781, -2.173, -4.356], [-2.515, 0.001, -4.371], [-3.775, 2.176, -4.353], [-6.293, 2.186, -4.368], [-2.513, 4.367, -4.357], [-5.038, -1.453, -3.848], [-1.253, 5.092, -3.851], [-3.775, 0.723, -3.85], [-5.034, 2.912, -3.849], [-1.259, 0.731, -3.853], [-2.516, 2.907, -3.85], [-2.516, -1.449, -3.85], [-5.036, -1.454, -2.313], [-1.259, 5.088, -2.313], [-3.777, 0.727, -2.313], [-5.036, 2.907, -2.313], [-1.259, 0.727, -2.313], [-2.518, 2.907, -2.313], [-2.518, -1.454, -2.313], [-3.777, -0.727, -1.799], [-5.036, 1.454, -1.799], [-2.518, 1.454, -1.799], [-3.777, 3.634, -1.799], [-5.036, -2.907, -1.799], [-1.259, 3.634, -1.799], [-1.259, -0.727, -1.799], [-3.777, -0.727, -0.257], [-5.036, 1.454, -0.257], [-2.518, 1.454, -0.257], [-3.777, 3.634, -0.257], [-5.036, -2.907, -0.257], [-1.259, 3.634, -0.257], [-1.259, -0.727, -0.257], [-2.518, 0.0, 0.257], [-3.777, 2.18, 0.257], [-1.259, 2.18, 0.257], [-2.518, 4.361, 0.257], [-3.777, -2.18, 0.257], [-5.036, 0.0, 0.257], [-1.259, 6.541, 0.257], [-2.518, 0.0, 1.799], [-3.777, 2.18, 1.799], [-1.259, 2.18, 1.799], [-2.518, 4.361, 1.799], [-3.777, -2.18, 1.799], [-5.036, 0.0, 1.799], [-1.259, 6.541, 1.799], [-1.259, 0.727, 2.313], [-2.518, 2.907, 2.313], [-5.036, -1.454, 2.313], [-1.259, 5.088, 2.313], [-2.518, -1.454, 2.313], [-3.777, 0.727, 2.313], [-5.036, 2.907, 2.313], [-1.261, 0.728, 3.85], [-2.518, 2.903, 3.856], [-5.035, -1.452, 3.846], [-1.262, 5.082, 3.849], [-2.521, -1.46, 3.849], [-3.774, 0.723, 3.846], [-5.034, 2.905, 3.852], [-1.268, -0.733, 4.355], [-5.028, 1.443, 4.353], [-5.036, -2.898, 4.357], [-1.26, 3.633, 4.369], [-3.776, -0.729, 4.364], [-2.519, 1.451, 4.367], [-3.776, 3.63, 4.368], [-1.262, -0.733, 5.887], [-5.028, 1.45, 5.887], [-5.035, -2.898, 5.89], [-1.262, 3.63, 5.924], [-3.777, -0.731, 5.92], [-2.519, 1.451, 5.92], [-3.778, 3.634, 5.922], [-6.29, 2.183, 6.322], [-5.033, 0.001, 6.433], [-2.514, -0.009, 6.427], [-2.522, 4.361, 6.429], [-3.78, 2.179, 6.431], [-1.258, 2.179, 6.432], [-3.781, -2.184, 6.441], [-6.287, 2.177, 7.79], [-2.501, -0.013, 8.0], [-2.512, 4.357, 8.017], [-3.78, 2.176, 8.021], [-1.262, 2.169, 8.019], [-5.03, 0.015, 8.026], [-3.792, -2.192, 8.031], [-1.262, 5.136, 8.412], [-1.209, 0.688, 8.411], [-5.08, 2.875, 8.45], [-3.751, 0.731, 8.518], [-2.511, -1.468, 8.517], [-2.523, 2.902, 8.528], [-5.05, -1.454, 8.527], [-1.285, 6.522, 9.835], [-2.518, -1.415, 10.486], [-3.598, 0.777, 10.481], [-5.187, -1.456, 10.481], [-2.56, 2.964, 10.757], [-5.761, 0.541, 11.64], [-1.392, 0.439, 11.829], [-3.835, -2.426, 12.226], [-2.676, 4.134, 12.969], [-4.802, 1.988, 13.187], [-4.992, -0.722, 13.734], [-2.52, 1.58, 13.692], [-2.532, -0.894, 14.516], [-5.135, -3.244, 14.607], [-1.888, 3.389, 15.258], [-4.551, 1.12, 15.448], [-4.4, 3.708, 16.04], [-1.926, 5.821, 16.106], [-3.265, -0.257, 16.89], [-0.687, 1.895, 16.93], [-5.806, -0.03, 17.716], [-3.13, 2.328, 17.629], [-3.702, -2.066, 18.415], [-1.41, 0.005, 18.363], [-2.59, 4.043, 19.486], [-5.116, 1.93, 19.023]]}, "structure_relaxed_in_r2scan": {"lattice_angstrom": [[-1.259, 6.541, 0.0], [-5.035, -4.361, 0.0], [-1.7, 2.431, 33.182]], "species": ["Si", "Si", "Pd", "Pd", "Pd", "Pd", "Pd", "Si", "Si", "Si", "Si", "C", "C", "C", "C", "C", "C", "C", "C", "C", "C", "C", "C", "C", "C", "C", "C", "C", "C", "C", "C", "C", "C", "C", "C", "C", "C", "C", "C", "C", "C", "C", "C", "C", "C", "C", "C", "C", "C", "C", "C", "C", "C", "C", "C", "C", "C", "C", "C", "C", "C", "C", "C", "C", "C", "C", "C", "C", "C", "C", "C", "C", "C", "C", "C", "C", "C", "C", "C", "C", "C", "C", "C", "C", "C", "C", "C", "C", "C", "C", "C", "C", "C", "C", "C", "C", "C", "C", "C", "C", "C", "C", "C", "C", "C", "C", "C", "C", "C", "C", "C", "C", "C", "C", "C", "C", "C", "C", "C", "C", "C", "C", "C", "C", "C", "C", "C", "C", "C", "C", "C", "C", "C", "C", "C", "C", "C", "Si", "Si", "Si", "Si", "Pd", "Pd", "Pd", "Pd", "Si", "Si", "Si", "Si", "Pd", "Pd", "Pd", "Pd", "Si", "Si", "Si", "Si", "Pd", "Pd", "Pd", "Pd", "Si", "Si"], "cartesian_positions_angstrom": [[-3.542, -3.278, -13.213], [-1.118, -0.777, -13.171], [-5.067, 0.873, -12.693], [-2.087, 3.384, -12.018], [-3.102, -1.253, -11.907], [-1.381, 0.766, -10.909], [-4.973, 2.84, -10.805], [-5.128, -1.546, -10.487], [-3.718, 0.697, -10.454], [-1.264, 5.249, -10.459], [-3.226, 3.935, -9.916], [-5.058, -1.466, -8.519], [-3.779, 0.714, -8.506], [-1.276, 0.722, -8.512], [-1.253, 5.096, -8.467], [-5.027, 2.909, -8.446], [-2.496, -1.5, -8.434], [-2.544, 2.949, -8.427], [-3.779, -0.749, -8.024], [-2.52, 1.457, -8.044], [-5.052, -2.919, -8.039], [-1.262, -0.723, -7.999], [-5.028, 1.452, -8.001], [-1.262, 3.644, -7.976], [-3.799, 3.622, -7.857], [-3.777, -0.726, -6.439], [-2.516, 1.463, -6.442], [-5.033, 1.455, -6.426], [-1.257, -0.716, -6.424], [-1.254, 3.641, -6.424], [-5.04, -2.909, -6.438], [-3.787, 3.633, -6.364], [-2.517, 0.01, -5.929], [-1.257, 2.183, -5.927], [-5.033, 0.0, -5.918], [-6.295, 2.184, -5.916], [-3.788, -2.176, -5.902], [-3.775, 2.176, -5.903], [-2.514, 4.367, -5.902], [-1.258, 2.185, -4.376], [-5.033, 0.005, -4.372], [-3.782, -2.172, -4.363], [-2.521, 0.006, -4.372], [-3.775, 2.18, -4.369], [-6.292, 2.189, -4.366], [-2.513, 4.368, -4.365], [-5.036, -1.449, -3.855], [-1.256, 5.093, -3.855], [-3.778, 0.733, -3.854], [-5.032, 2.912, -3.854], [-1.26, 0.733, -3.861], [-2.516, 2.91, -3.855], [-2.516, -1.449, -3.858], [-5.036, -1.454, -2.313], [-1.259, 5.088, -2.313], [-3.777, 0.727, -2.313], [-5.036, 2.907, -2.313], [-1.259, 0.727, -2.313], [-2.518, 2.907, -2.313], [-2.518, -1.454, -2.313], [-3.777, -0.727, -1.799], [-5.036, 1.454, -1.799], [-2.518, 1.454, -1.799], [-3.777, 3.634, -1.799], [-5.036, -2.907, -1.799], [-1.259, 3.634, -1.799], [-1.259, -0.727, -1.799], [-3.777, -0.727, -0.257], [-5.036, 1.454, -0.257], [-2.518, 1.454, -0.257], [-3.777, 3.634, -0.257], [-5.036, -2.907, -0.257], [-1.259, 3.634, -0.257], [-1.259, -0.727, -0.257], [-2.518, 0.0, 0.257], [-3.777, 2.18, 0.257], [-1.259, 2.18, 0.257], [-2.518, 4.361, 0.257], [-3.777, -2.18, 0.257], [-5.036, 0.0, 0.257], [-1.259, 6.541, 0.257], [-2.518, 0.0, 1.799], [-3.777, 2.18, 1.799], [-1.259, 2.18, 1.799], [-2.518, 4.361, 1.799], [-3.777, -2.18, 1.799], [-5.036, 0.0, 1.799], [-1.259, 6.541, 1.799], [-1.259, 0.727, 2.313], [-2.518, 2.907, 2.313], [-5.036, -1.454, 2.313], [-1.259, 5.088, 2.313], [-2.518, -1.454, 2.313], [-3.777, 0.727, 2.313], [-5.036, 2.907, 2.313], [-1.248, 0.728, 3.854], [-2.507, 2.905, 3.866], [-5.025, -1.449, 3.854], [-1.253, 5.089, 3.851], [-2.511, -1.454, 3.855], [-3.767, 0.724, 3.856], [-5.025, 2.909, 3.856], [-1.258, -0.732, 4.365], [-5.02, 1.45, 4.364], [-5.022, -2.896, 4.366], [-1.246, 3.637, 4.368], [-3.766, -0.729, 4.372], [-2.507, 1.45, 4.371], [-3.765, 3.633, 4.371], [-1.252, -0.735, 5.899], [-5.009, 1.451, 5.901], [-5.029, -2.899, 5.9], [-1.244, 3.633, 5.926], [-3.764, -0.729, 5.927], [-2.502, 1.451, 5.927], [-3.759, 3.635, 5.93], [-6.278, 2.179, 6.342], [-5.017, 0.002, 6.44], [-2.502, -0.008, 6.443], [-2.498, 4.355, 6.437], [-3.754, 2.183, 6.441], [-1.247, 2.183, 6.445], [-3.765, -2.183, 6.433], [-6.27, 2.173, 7.808], [-2.476, -0.023, 8.017], [-2.488, 4.355, 8.042], [-3.756, 2.18, 8.036], [-1.24, 2.174, 8.031], [-5.01, 0.022, 8.025], [-3.778, -2.196, 8.012], [-1.239, 5.141, 8.43], [-1.188, 0.696, 8.437], [-5.064, 2.87, 8.436], [-3.724, 0.729, 8.526], [-2.496, -1.481, 8.515], [-2.493, 2.9, 8.525], [-5.034, -1.444, 8.514], [-1.245, 6.631, 9.858], [-2.566, -1.545, 10.474], [-3.626, 0.695, 10.479], [-5.107, -1.385, 10.454], [-2.514, 2.86, 10.836], [-5.779, 0.589, 11.67], [-1.625, 0.207, 11.921], [-3.971, -3.052, 11.766], [-2.886, 4.36, 12.791], [-4.808, 1.865, 13.442], [-5.254, -0.626, 13.792], [-2.472, 1.93, 13.318], [-2.972, -1.098, 14.507], [-5.299, -3.11, 14.487], [-2.144, 3.493, 15.277], [-5.098, 1.128, 15.648], [-4.608, 3.613, 15.993], [-2.378, 5.908, 15.995], [-3.616, -0.257, 16.875], [-1.052, 1.964, 16.834], [-6.276, -0.025, 17.928], [-3.428, 2.315, 17.638], [-4.061, -2.156, 18.302], [-1.713, 0.104, 18.278], [-3.072, 4.1, 19.52], [-5.43, 1.916, 19.04]]}}, {"contact_face": "(100)", "contact_strains_percent": [-3.5, -5.9], "area_angstrom2": 38.4, "formula": "C126Pd22Si24", "electron_barrier_eV": 4.54, "hole_barrier_eV": 0.76, "interface_energy_J_per_m2": 3.01, "k_mesh": [6, 6, 1], "largest_force_eV_per_angstrom": 0.344, "relaxation_settled": true, "thickest_mixed_layer_angstrom": 0.0, "contact_atoms": 46, "contact_atoms_over_3.6_angstrom_from_the_semiconductors": 34, "structure_from_the_learned_potential": {"lattice_angstrom": [[-1.259, 6.541, 0.0], [-5.035, -4.361, 0.0], [-1.252, 1.4, 36.183]], "species": ["Si", "Si", "Pd", "Pd", "Pd", "Pd", "Pd", "Pd", "Si", "Si", "Si", "Si", "C", "C", "C", "C", "C", "C", "C", "C", "C", "C", "C", "C", "C", "C", "C", "C", "C", "C", "C", "C", "C", "C", "C", "C", "C", "C", "C", "C", "C", "C", "C", "C", "C", "C", "C", "C", "C", "C", "C", "C", "C", "C", "C", "C", "C", "C", "C", "C", "C", "C", "C", "C", "C", "C", "C", "C", "C", "C", "C", "C", "C", "C", "C", "C", "C", "C", "C", "C", "C", "C", "C", "C", "C", "C", "C", "C", "C", "C", "C", "C", "C", "C", "C", "C", "C", "C", "C", "C", "C", "C", "C", "C", "C", "C", "C", "C", "C", "C", "C", "C", "C", "C", "C", "C", "C", "C", "C", "C", "C", "C", "C", "C", "C", "C", "C", "C", "C", "C", "C", "C", "C", "C", "C", "C", "C", "C", "Si", "Si", "Si", "Si", "Pd", "Pd", "Pd", "Pd", "Si", "Si", "Si", "Si", "Pd", "Pd", "Pd", "Pd", "Si", "Si", "Si", "Si", "Pd", "Pd", "Pd", "Pd", "Si", "Si", "Si", "Si", "Pd", "Pd", "Pd", "Pd", "Si", "Si"], "cartesian_positions_angstrom": [[-1.956, -0.389, -13.639], [-2.465, 2.797, -13.427], [-4.093, -0.826, -12.881], [-1.532, 4.87, -12.726], [-0.71, 1.343, -12.606], [-2.303, 2.842, -10.821], [-2.49, -1.474, -10.684], [-3.987, 0.736, -10.656], [-4.937, -1.467, -10.468], [-4.898, 2.898, -10.398], [-1.447, 0.646, -10.364], [-1.322, 5.124, -10.354], [-2.505, 2.906, -8.497], [-5.028, -1.462, -8.487], [-5.038, 2.902, -8.47], [-3.786, 0.731, -8.453], [-2.514, -1.456, -8.469], [-1.266, 0.727, -8.46], [-1.265, 5.087, -8.449], [-3.765, 3.631, -8.012], [-2.524, 1.464, -7.997], [-1.259, 3.623, -7.987], [-3.772, -0.729, -8.001], [-5.036, 1.451, -7.967], [-5.032, -2.91, -7.971], [-1.266, -0.73, -7.966], [-2.518, 1.458, -6.42], [-5.034, 1.46, -6.416], [-1.258, 3.632, -6.421], [-3.774, 3.633, -6.426], [-3.777, -0.723, -6.419], [-5.034, -2.9, -6.419], [-1.267, -0.726, -6.416], [-2.518, 4.358, -5.911], [-3.772, 2.182, -5.91], [-1.26, 2.184, -5.905], [-5.037, 0.002, -5.911], [-3.771, -2.175, -5.912], [-2.521, 0.005, -5.911], [-5.04, -4.359, -5.907], [-5.034, 0.001, -4.362], [-3.772, 2.186, -4.365], [-2.52, 4.36, -4.366], [-1.258, 2.183, -4.362], [-2.52, 0.003, -4.366], [-0.0, 0.001, -4.364], [-3.774, -2.181, -4.368], [-5.031, -1.454, -3.852], [-1.262, 5.089, -3.852], [-3.774, 0.731, -3.849], [-5.035, 2.907, -3.854], [-1.259, 0.729, -3.851], [-2.515, 2.909, -3.847], [-2.52, -1.45, -3.853], [-5.036, -1.454, -2.313], [-1.259, 5.088, -2.313], [-3.777, 0.727, -2.313], [-5.036, 2.907, -2.313], [-1.259, 0.727, -2.313], [-2.518, 2.907, -2.313], [-2.518, -1.454, -2.313], [-3.777, -0.727, -1.799], [-5.036, 1.454, -1.799], [-2.518, 1.454, -1.799], [-3.777, 3.634, -1.799], [-5.036, -2.907, -1.799], [-1.259, 3.634, -1.799], [-1.259, -0.727, -1.799], [-3.777, -0.727, -0.257], [-5.036, 1.454, -0.257], [-2.518, 1.454, -0.257], [-3.777, 3.634, -0.257], [-5.036, -2.907, -0.257], [-1.259, 3.634, -0.257], [-1.259, -0.727, -0.257], [-2.518, 0.0, 0.257], [-3.777, 2.18, 0.257], [-1.259, 2.18, 0.257], [-2.518, 4.361, 0.257], [-3.777, -2.18, 0.257], [-5.036, 0.0, 0.257], [-1.259, 6.541, 0.257], [-2.518, 0.0, 1.799], [-3.777, 2.18, 1.799], [-1.259, 2.18, 1.799], [-2.518, 4.361, 1.799], [-3.777, -2.18, 1.799], [-5.036, 0.0, 1.799], [-1.259, 6.541, 1.799], [-1.259, 0.727, 2.313], [-2.518, 2.907, 2.313], [-5.036, -1.454, 2.313], [-1.259, 5.088, 2.313], [-2.518, -1.454, 2.313], [-3.777, 0.727, 2.313], [-5.036, 2.907, 2.313], [-1.258, 0.728, 3.851], [-2.518, 2.906, 3.861], [-5.036, -1.448, 3.85], [-1.258, 5.089, 3.851], [-2.522, -1.452, 3.848], [-3.775, 0.723, 3.848], [-5.033, 2.908, 3.848], [-5.035, -2.898, 4.352], [-5.026, 1.452, 4.355], [-1.267, -0.73, 4.354], [-3.777, -0.726, 4.371], [-2.518, 1.448, 4.368], [-1.258, 3.639, 4.37], [-3.78, 3.637, 4.37], [-5.037, -2.902, 5.888], [-5.028, 1.451, 5.889], [-1.262, -0.734, 5.889], [-3.778, -0.728, 5.92], [-2.517, 1.448, 5.925], [-1.26, 3.63, 5.923], [-3.777, 3.636, 5.925], [-6.293, 2.178, 6.333], [-2.515, -0.014, 6.429], [-3.786, -2.179, 6.428], [-5.032, 0.006, 6.425], [-2.516, 4.361, 6.431], [-1.259, 2.177, 6.432], [-3.777, 2.18, 6.431], [-6.293, 2.177, 7.806], [-3.804, -2.19, 8.004], [-2.496, -0.018, 8.007], [-5.032, 0.031, 8.003], [-1.264, 2.172, 8.017], [-2.511, 4.356, 8.02], [-3.782, 2.188, 8.027], [-1.263, 5.145, 8.438], [-1.204, 0.694, 8.438], [-5.092, 2.879, 8.438], [-5.06, -1.428, 8.49], [-3.743, 0.734, 8.506], [-2.529, -1.49, 8.502], [-2.513, 2.905, 8.512], [-0.019, -0.002, 9.876], [-5.155, -1.224, 10.414], [-3.512, 0.681, 10.454], [-2.681, -1.68, 10.443], [-2.553, 2.875, 10.75], [-5.442, 0.684, 11.916], [-1.602, -0.131, 11.868], [-4.374, -2.909, 11.884], [-3.817, 2.386, 12.837], [-3.715, -0.794, 12.961], [-0.946, 1.362, 13.758], [-1.76, 4.711, 13.82], [-3.827, -2.608, 14.777], [-4.562, 0.794, 14.763], [-2.591, 2.721, 14.845], [-2.134, -0.442, 14.826], [-5.483, -1.174, 15.829], [-6.248, 2.108, 15.83], [-3.08, 1.005, 16.717], [-3.67, 4.284, 16.706], [-4.569, -2.686, 17.762], [-5.236, 0.602, 17.707], [-2.004, 2.891, 17.716], [-1.396, -0.35, 17.762], [-3.564, -0.786, 18.764], [-4.158, 2.493, 18.769], [-1.023, 1.404, 19.665], [-1.704, 4.646, 19.626], [-3.898, -2.582, 20.79], [-4.553, 0.732, 20.537], [-2.708, 2.763, 20.694], [-2.1, -0.505, 20.65], [-5.554, -1.2, 21.695], [-6.233, 2.09, 21.69]]}, "structure_relaxed_in_r2scan": {"lattice_angstrom": [[-1.259, 6.541, 0.0], [-5.035, -4.361, 0.0], [-0.818, 1.804, 36.336]], "species": ["Si", "Si", "Pd", "Pd", "Pd", "Pd", "Pd", "Pd", "Si", "Si", "Si", "Si", "C", "C", "C", "C", "C", "C", "C", "C", "C", "C", "C", "C", "C", "C", "C", "C", "C", "C", "C", "C", "C", "C", "C", "C", "C", "C", "C", "C", "C", "C", "C", "C", "C", "C", "C", "C", "C", "C", "C", "C", "C", "C", "C", "C", "C", "C", "C", "C", "C", "C", "C", "C", "C", "C", "C", "C", "C", "C", "C", "C", "C", "C", "C", "C", "C", "C", "C", "C", "C", "C", "C", "C", "C", "C", "C", "C", "C", "C", "C", "C", "C", "C", "C", "C", "C", "C", "C", "C", "C", "C", "C", "C", "C", "C", "C", "C", "C", "C", "C", "C", "C", "C", "C", "C", "C", "C", "C", "C", "C", "C", "C", "C", "C", "C", "C", "C", "C", "C", "C", "C", "C", "C", "C", "C", "C", "C", "Si", "Si", "Si", "Si", "Pd", "Pd", "Pd", "Pd", "Si", "Si", "Si", "Si", "Pd", "Pd", "Pd", "Pd", "Si", "Si", "Si", "Si", "Pd", "Pd", "Pd", "Pd", "Si", "Si", "Si", "Si", "Pd", "Pd", "Pd", "Pd", "Si", "Si"], "cartesian_positions_angstrom": [[-2.462, -0.898, -13.73], [-2.941, 2.656, -13.573], [-4.573, -1.242, -12.856], [-1.839, 4.678, -12.818], [-1.518, 0.979, -12.778], [-2.319, 2.849, -10.774], [-2.525, -1.424, -10.788], [-4.052, 0.757, -10.804], [-4.943, -1.469, -10.404], [-4.924, 2.918, -10.366], [-1.357, 0.705, -10.344], [-1.36, 5.086, -10.402], [-2.505, 2.907, -8.479], [-5.032, -1.452, -8.464], [-5.035, 2.908, -8.46], [-3.796, 0.732, -8.461], [-2.518, -1.448, -8.473], [-1.265, 0.725, -8.442], [-1.266, 5.097, -8.462], [-3.77, 3.637, -8.013], [-2.533, 1.457, -8.005], [-1.262, 3.634, -7.989], [-3.777, -0.723, -8.006], [-5.04, 1.457, -7.982], [-5.035, -2.904, -7.96], [-1.268, -0.731, -7.973], [-2.521, 1.455, -6.425], [-5.032, 1.455, -6.418], [-1.253, 3.634, -6.419], [-3.769, 3.637, -6.428], [-3.772, -0.726, -6.426], [-5.034, -2.907, -6.418], [-1.266, -0.732, -6.417], [-2.515, 4.355, -5.91], [-3.772, 2.18, -5.917], [-1.258, 2.18, -5.912], [-5.028, 0.002, -5.916], [-3.772, -2.183, -5.918], [-2.52, -0.0, -5.915], [-5.037, -4.362, -5.915], [-5.037, 0.001, -4.368], [-3.782, 2.178, -4.367], [-2.518, 4.359, -4.361], [-1.257, 2.179, -4.364], [-2.518, -0.002, -4.368], [-0.001, -0.004, -4.371], [-3.776, -2.182, -4.369], [-5.033, -1.454, -3.854], [-1.26, 5.086, -3.854], [-3.776, 0.721, -3.855], [-5.04, 2.903, -3.853], [-1.258, 0.722, -3.856], [-2.52, 2.9, -3.857], [-2.52, -1.458, -3.855], [-5.036, -1.454, -2.313], [-1.259, 5.088, -2.313], [-3.777, 0.727, -2.313], [-5.036, 2.907, -2.313], [-1.259, 0.727, -2.313], [-2.518, 2.907, -2.313], [-2.518, -1.454, -2.313], [-3.777, -0.727, -1.799], [-5.036, 1.454, -1.799], [-2.518, 1.454, -1.799], [-3.777, 3.634, -1.799], [-5.036, -2.907, -1.799], [-1.259, 3.634, -1.799], [-1.259, -0.727, -1.799], [-3.777, -0.727, -0.257], [-5.036, 1.454, -0.257], [-2.518, 1.454, -0.257], [-3.777, 3.634, -0.257], [-5.036, -2.907, -0.257], [-1.259, 3.634, -0.257], [-1.259, -0.727, -0.257], [-2.518, 0.0, 0.257], [-3.777, 2.18, 0.257], [-1.259, 2.18, 0.257], [-2.518, 4.361, 0.257], [-3.777, -2.18, 0.257], [-5.036, 0.0, 0.257], [-1.259, 6.541, 0.257], [-2.518, 0.0, 1.799], [-3.777, 2.18, 1.799], [-1.259, 2.18, 1.799], [-2.518, 4.361, 1.799], [-3.777, -2.18, 1.799], [-5.036, 0.0, 1.799], [-1.259, 6.541, 1.799], [-1.259, 0.727, 2.313], [-2.518, 2.907, 2.313], [-5.036, -1.454, 2.313], [-1.259, 5.088, 2.313], [-2.518, -1.454, 2.313], [-3.777, 0.727, 2.313], [-5.036, 2.907, 2.313], [-1.258, 0.731, 3.856], [-2.52, 2.908, 3.862], [-5.038, -1.449, 3.857], [-1.262, 5.086, 3.857], [-2.522, -1.458, 3.854], [-3.778, 0.723, 3.855], [-5.036, 2.909, 3.858], [-5.036, -2.897, 4.366], [-5.03, 1.449, 4.362], [-1.268, -0.731, 4.36], [-3.775, -0.73, 4.376], [-2.518, 1.452, 4.369], [-1.262, 3.633, 4.371], [-3.776, 3.632, 4.376], [-5.044, -2.898, 5.903], [-5.022, 1.453, 5.899], [-1.264, -0.738, 5.899], [-3.778, -0.724, 5.933], [-2.525, 1.454, 5.927], [-1.257, 3.626, 5.929], [-3.772, 3.64, 5.934], [-6.291, 2.177, 6.34], [-2.512, -0.006, 6.436], [-3.784, -2.184, 6.435], [-5.035, 0.009, 6.436], [-2.51, 4.352, 6.438], [-1.27, 2.175, 6.437], [-3.774, 2.188, 6.443], [-6.292, 2.178, 7.809], [-3.799, -2.195, 8.009], [-2.499, -0.018, 8.012], [-5.034, 0.023, 8.008], [-1.263, 2.174, 8.03], [-2.517, 4.353, 8.037], [-3.777, 2.184, 8.041], [-1.265, 5.146, 8.438], [-1.205, 0.693, 8.441], [-5.09, 2.871, 8.448], [-5.058, -1.436, 8.491], [-3.748, 0.732, 8.505], [-2.526, -1.487, 8.506], [-2.512, 2.906, 8.506], [-0.047, -0.012, 9.873], [-5.146, -1.207, 10.412], [-3.502, 0.68, 10.445], [-2.684, -1.701, 10.453], [-2.54, 2.858, 10.935], [-5.44, 0.722, 11.934], [-1.634, -0.17, 11.924], [-4.462, -2.873, 11.965], [-3.926, 2.44, 12.941], [-3.766, -0.772, 12.975], [-1.106, 1.401, 13.764], [-1.857, 4.739, 13.774], [-3.976, -2.54, 14.808], [-4.638, 0.792, 14.798], [-2.704, 2.804, 14.923], [-2.196, -0.436, 14.881], [-5.583, -1.113, 15.914], [-6.313, 2.141, 15.89], [-3.136, 1.053, 16.744], [-3.748, 4.339, 16.726], [-4.662, -2.647, 17.741], [-5.307, 0.667, 17.734], [-2.095, 2.944, 17.794], [-1.478, -0.329, 17.837], [-3.65, -0.761, 18.815], [-4.286, 2.533, 18.855], [-1.097, 1.483, 19.666], [-1.772, 4.662, 19.652], [-3.994, -2.455, 20.808], [-4.632, 0.685, 20.627], [-2.812, 2.804, 20.736], [-2.105, -0.431, 20.705], [-5.689, -1.21, 21.882], [-6.188, 2.142, 21.752]]}}], "notes_on_the_results": {"notes": ["the search could add or remove atoms at the chemical potentials given, as if from a reservoir, and the interface energy includes what that gained; had the two crystals been their only source, with pure elements left over, the same cells would give 3.54 J/m², or less if those elements reacted in turn"]}, "run_times": ["structure search with the learned potential PET-MAD, 2 runs (163 to 172 atoms): 801 to 1,258 s each on 16 vCPUs (AMD EPYC).", "r²SCAN relaxation in our DFT code, 2 runs (163 to 172 atoms): 327 to 386 s each on 16 vCPUs (AMD EPYC).", "r²SCAN single point in our DFT code (163 atoms): 529 s on 16 vCPUs (AMD EPYC).", "r²SCAN single point in our DFT code (172 atoms): 219 s on 16 vCPUs (AMD EPYC)."]}